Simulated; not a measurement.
{"material": "amorphous As₄₁Ge₂₄Te₂₇Se₈", "nominal_atomic_percent": {"As": 41.0, "Ge": 24.0, "Se": 8.0, "Te": 27.0}, "how_its_cells_were_made": "A learned potential (a NEP) cooled 6 melts of about 100 atoms (starting temperature 1200 K) at 0.7 K/ps, under 0.3 GPa, and another, PET-MAD, annealed them. VASP, in r²SCAN+rVV10 without spin, then relaxed each glass's atoms and volume at 0 K. The melts were cooled under a load, which was chosen to bring six trial glasses near their measured densities. So fast a quench leaves more disorder than a real glass has, and the composition may really crystallise or unmix.", "cells": 6, "density": {"method": "The volume that VASP's r²SCAN+rVV10 gave after the learned potential's quench.", "known_error": "It was about 4% under the measured density in 32 chalcogenide glasses and films.", "g_per_cm3": 5.02}, "thermal_conductivity": {"method": "Calculated by the harmonic theory of Allen and Feldman, in r²SCAN+rVV10 without spin, by our plane-wave PAW DFT code. That relaxed each cell's atoms again at its volume, to 0.003 eV/Å, and found its force constants by perturbation theory, at 300 eV and Γ. They were interpolated to 4×4×4 wavevectors, with the long-ranged forces of the Born charges. Those forces are left out in cells 5 and 6, where the filled and empty levels at that k-point, which may be a defect's, lie within 0.5 eV, and the levels there are smeared by 0.05 eV. A mode's diffusivity sums its couplings to the others by the heat flux, and we gave that sum's delta function a Gaussian's standard deviation of 0.39 to 0.41 meV, which is four spacings of the lower half of the modes. The modes have Bose–Einstein statistics, and the structure is frozen at every temperature. Anharmonicity, the long free paths of sound waves, any electrons' heat and a film's interfaces are left out.", "known_error": "It usually reads low, and it failed its check on changes. For about 35 chalcogenide glasses and films at room temperature, it gave a median of about 0.75 of the measured value, and 0.6 to 1.15 for eight in ten. Most bulk selenides read about 0.7, as did Ge₂Sb₂Te₅, the best-measured film, while one laboratory's films and two Te-rich glasses mostly read high. It followed the changes among bulk Ge–Ga–Se glasses, but among like tellurides it did worse than assuming none. Other temperatures are unchecked, and many such glasses soften or crystallise below 600 K.", "numerical_tests": "In tests on about ten chalcogenide cells, another k-point moved the value at 300 K by up to 4%, and the recommended 500 eV by about 1% at most. Leaving out the Born charges' forces lowered it by 2 to 6%. VASP's force constants, with our own sum, gave 7% more in one cell. Twice the atoms moved GeSe₂'s by −1 ± 3%.", "cautions": ["Some of these results are doubtful; see the notes after them."], "at_300_k_w_per_m_k": 0.149, "its_standard_error_over_the_cells": 0.003, "by_cell_at_300_k_w_per_m_k": {"1": 0.159, "2": 0.151, "3": 0.155, "4": 0.139, "5": 0.15, "6": 0.14}, "thermal_diffusivity_at_300_k_mm2_per_s": 0.111, "by_temperature_w_per_m_k": {"100 K": 0.136, "150 K": 0.143, "200 K": 0.147, "250 K": 0.148, "300 K": 0.149, "400 K": 0.15, "500 K": 0.15, "600 K": 0.151}, "notes_on_the_results": {"cautions": ["In cell 5, some interpolated modes away from Γ are imaginary, and are left out."]}}, "minimum_thermal_conductivity": {"method": "Cahill and Pohl's formula, for comparison, with the speeds of sound from Voigt's averages of VASP's r²SCAN+rVV10 elastic constants. For those a learned potential proposed how the ions follow a strain.", "known_error": "It reads high. For about 35 chalcogenides, the value at 300 K was a median 1.3 times the measured one, and 1.1 to 2.1 for eight in ten. Such cells' Young's moduli average about 14% under the measured ones, so the speeds are probably a little low.", "longitudinal_and_transverse_speeds_km_per_s": [2.58, 1.43], "at_300_k_w_per_m_k": 0.31, "at_high_temperature_w_per_m_k": 0.32}, "thermodynamics": {"method": "Our harmonic sums over the same r²SCAN+rVV10 modes of our DFT code, at constant volume.", "known_error": "They weren't checked against measurements. They leave out anharmonicity, expansion, the glass transition and the configurational entropy.", "heat_capacity_j_per_g_k": {"100 K": 0.199, "150 K": 0.236, "200 K": 0.253, "250 K": 0.262, "300 K": 0.268, "400 K": 0.273, "500 K": 0.276, "600 K": 0.277}, "vibrational_entropy_at_300_k_j_per_k_and_mole_of_atoms": 41.4, "zero_point_energy_mev_per_atom": 25.6}, "vibrations": {"method": "Our sums over the same harmonic r²SCAN+rVV10 modes and Allen–Feldman diffusivities of our DFT code, with the cells pooled. A participation ratio is 1 where all atoms share a mode's energy equally.", "known_error": "They weren't checked against measurements. In four cells of various glasses, VASP's wavenumbers agreed within about 5 cm⁻¹ (root mean square). So small a cell describes the lowest band poorly, and overstates a localised mode's participation ratio.", "columns": ["per cent of the modes", "their mean diffusivity in mm²/s", "per cent of the conductivity at 300 K", "their mean participation ratio at Γ", "per cent of the infrared intensity at Γ, by the Born charges of cells 1, 2, 3 and 4"], "by_wavenumber_per_cm": {"0 to 20": [1.9, 0.545, 9.6, 0.28, 0.3], "20 to 40": [8.2, 0.298, 23.2, 0.37, 2.7], "40 to 60": [11.0, 0.215, 22.2, 0.39, 4.6], "60 to 80": [11.5, 0.167, 17.9, 0.44, 5.6], "80 to 100": [10.1, 0.126, 11.8, 0.44, 5.7], "100 to 120": [7.1, 0.084, 5.5, 0.36, 5.5], "120 to 140": [4.3, 0.038, 1.5, 0.2, 5.0], "140 to 160": [4.3, 0.025, 1.0, 0.15, 7.4], "160 to 180": [4.6, 0.018, 0.7, 0.11, 6.8], "180 to 200": [6.4, 0.02, 1.1, 0.12, 8.7], "200 to 220": [8.7, 0.023, 1.8, 0.15, 12.5], "220 to 240": [9.4, 0.025, 2.0, 0.18, 14.0], "240 to 260": [7.5, 0.021, 1.4, 0.14, 12.9], "260 to 280": [4.0, 0.011, 0.4, 0.08, 5.7], "280 to 300": [1.1, 0.005, 0.0, 0.04, 2.3], "300 to 320": [0.1, 0.0, 0.0, 0.02, 0.2]}}, "dielectric_response": {"method": "Perturbation theory in r²SCAN+rVV10 by our DFT code, on one shifted k-point, with the ions' part from the harmonic modes at Γ. One soft mode can dominate that part in a cell, so these are medians over cells 1, 2, 3 and 4.", "known_error": "These weren't checked against measurements, and defect levels in a quenched cell's gap can inflate them. In 99 chalcogenide cells the electronic constant was a median 6% above that of a method in VASP, and the static one 9%. In cells 1, 2, 3 and 4, the program warned that the k-points may be too few for this response.", "electronic_dielectric_constant": 15.3, "static_dielectric_constant": 22.7, "mean_born_charges_e": {"As": 0.01, "Ge": 1.87, "Se": -1.84, "Te": -1.13}}, "run_times": ["r²SCAN+rVV10 relaxation, perturbation theory with a field and Allen–Feldman sums in our DFT code, 4 runs (97 to 103 atoms): 910 to 1,198 s each on 16 vCPUs (AMD EPYC).", "r²SCAN+rVV10 relaxation, perturbation theory and Allen–Feldman sums in our DFT code, 2 runs (97 to 103 atoms): 942 to 1,025 s each on 16 vCPUs (AMD EPYC)."]}